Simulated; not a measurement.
{"formula": "K2MgF4", "space_group": "I4/mmm", "property": "effective masses", "method": {"name": "r²SCAN without spin–orbit coupling or phonons, as the bare bands' conductivity masses, averaged over each edge's carriers at 300 K", "program": "The DFT code and BoltzTraP2 26.3.1", "known_error": "We have no test on bands as narrow as its holes', whose masses depend strongly on the functional, and whose real carriers often hop as small polarons, while in our tests the electrons' masses of 12 semiconductors were 8% off HSE06's."}, "notes": ["A carrier's mass is the harmonic mean over directions.", "The distance to the next band is the least at one k-point, among the states within 0.1 eV of the edge.", "Coordinates of k are in the reciprocal axes of the conventional cell.", "The remaining notes are on the crystal's structure and ground state.", "The gap of a halide in r²SCAN is typically 25 to 35% too narrow, by our tests."], "values": {"electron_mass_mₑ": 0.58, "electron_masses_by_direction_mₑ": {"in the ab plane": 0.56, "along c": 0.62}, "electron_density_of_states_mass_mₑ": 0.57, "effective_density_of_conduction_states_at_300_K_per_cm3": 1.1e+19, "conduction_bottom_at": "Γ", "distance_to_the_next_conduction_band_eV": 2.4, "hole_mass_mₑ": 9.1, "hole_masses_by_direction_mₑ": {"in the ab plane": 10, "along c": 7.2}, "hole_density_of_states_mass_mₑ": 11, "effective_density_of_valence_states_at_300_K_per_cm3": 9e+20, "valence_top_at": "zone-boundary point k = (0.5, 0.5, 0)", "distance_to_the_next_valence_band_eV": 0.0}, "structure": {"cell": {"a": 3.959, "c": 13.126}, "sites": [["K", "4e", 0, 0, 0.3524], ["Mg", "2a", 0, 0, 0], ["F", "4c", 0, 0.5, 0], ["F", "4e", 0, 0, 0.1522]], "relaxed_in": "r²SCAN", "starting_structure": "a calculated one from the Materials Project"}, "ground_state": {"method": "r²SCAN", "program": "dft", "energy_above_hull_meV_per_atom": 0, "magnetic_order": "none"}, "run_times": {"this_property": ["r²SCAN single point with band energies, 5 runs (7 atoms, 100 k-points): from 7 s (bands at 60 k-points) to 14 s (bands at 320 k-points) on 4 vCPUs (AMD EPYC), summing to 50 s.", "BoltzTraP2, band interpolation and Boltzmann transport (7 atoms, 6 bands, 306 irreducible k-points): 7 s on 4 vCPUs (AMD EPYC).", "Together these used 3.8 vCPU-minutes."]}}